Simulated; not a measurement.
{"capacitor": "A film of polar (Pca2₁) Hf₀.₅Zr₀.₅O₂ (111), 6 cation planes thick, at the polar bulk's lattice, between Ir(111) electrodes, with 1/2 O added and 1/2 H added for each outermost cation at the top face", "model": "It's a periodic stack at 0 K, which starts as one domain with abrupt, coherent interfaces, though the search may move their outermost anions. One slab of the electrode joins the film's top to the next image's bottom, which shorts the capacitor. The cell's area is 45.3 Å², each plane has 4 of the film's cations, and the electrodes are strained onto it. The alloy is one ordered arrangement, with the same composition in every layer, so its gap can differ from a random alloy's. Unless a change is named, the film starts stoichiometric, with each face ending in a whole plane of O, one for each outermost cation. Its polar axis is at about 55° to its normal. Polarisation is counted from the cubic fluorite's, with every O kept between its two planes of cations.", "method": "Plane-wave PAW DFT in VASP 6.6.1 at 520 eV, with 4 irreducible k-points, Gaussian smearing of 0.15 eV and no spin. For each face the learned potential PET-MAD proposed structures, from a basin-hopping search of the registry and the outermost atoms' places, at one orientation of the electrode. Where it found several low ones, they were ranked by three DFT steps each, in a film of 4 cation planes whose middle was held as in the bulk. The whole stack's atoms and its third cell vector were then relaxed in r²SCAN+rVV10, with PET-MAD proposing the steps. Every other method is a single point on that structure. A barrier is the distance from the Fermi level to the film's band edge, extrapolated to its outermost cations along the straight line of the electrostatic potential at its middle's atoms, whose slope is the field. In a polar (001) fluorite that line is fitted with a tail from each face, which falls to 31% a plane, so its field is the one that the middle would have without the faces' distortions. r²SCAN+rVV10's edges are those of a crystal that repeats the film's middle, on a Γ-centred mesh and without spin–orbit coupling. Each other method's edges are those, moved by its difference from r²SCAN+rVV10 in the bulk. r²SCAN+rVV10, PBEsol, LDA and RPBE, whose gaps are too small, are each self-consistent in the whole stack, as is TASK, whose gap is wider. The values with HSE06's edges keep r²SCAN+rVV10's potential and Fermi level in the stack. The polarisation is the Berry phase of the crystal that repeats the middle, and the displacement field adds the electrons' response to the film's field, by PBEsol's optical permittivity. A layer's offset is null where it lacks a fifth or more of the bulk's anions. A contact is a pair within 1.2 times the sum of its covalent radii, and isn't a bond where anions lie between two metals.", "known_errors": "These ideal interfaces miss our marks against measured ones, which are rough, oxidised and full of defects. Our 52 barriers with HSE06's edges are a mean of 0.6 eV (28%) off, counting three that we couldn't calculate as wholly wrong, and their changes between electrodes 0.47 eV (94%), with 71% of signs right. In GaN the Fermi level always came out too near the valence band, by up to 1.2 eV. In our own tests, HSE06 in the whole stack differed from its edges alone by a mean of 0.15 eV, and by up to 0.7 (25%). An electrode twice as thick moved two stacks' barriers by up to 0.07 eV (3%), and Quantum ESPRESSO matched VASP's PBEsol barriers to a mean of 0.01 eV (under 1%). The barriers' changes on switching also miss our mark. Eight are a mean of 0.7 eV (130%) from measured ones, which is worse than guessing no change. SrRuO₃'s screening length on BaTiO₃ is 2.1 and 3.4 times two measured ones. An electrode twice as thick moved two stacks' changes by 0.05 eV (14 and 10%). The four built-in voltages that we checked against measurements were a mean of 1.3 V (about 190%) off, and two had the wrong sign. These energies have no measured values to be checked against. Faces of nearly the same energy can have very different barriers, and the search can miss a lower one. Between HfO₂, Hf₀.₅Zr₀.₅O₂ and ZrO₂ on one electrode, beyond the usual shift between those films, 30% of the barriers differed by over 0.25 eV (14% of their mean), and the worst by 2.5 eV, which can reverse the change on switching. So such a difference may come from the face that was found, and not from the film or electrode.", "numerical_checks": {"polarised_upwards": "The relaxation took 6 DFT points, and left a largest force of 0.015 eV/Å. A single point with spin ended with no moment over 0.05 µB. A finer k-mesh moves PBEsol's barriers by up to 0.008 eV (0.2% of its gap), and the voltage across the film from 0.621 to 0.622 V (by 0%).", "polarised_downwards": "The relaxation took 5 DFT points, and left a largest force of 0.014 eV/Å. A single point with spin ended with no moment over 0.05 µB. A finer k-mesh moves PBEsol's barriers by up to 0.005 eV (0.1% of its gap), and the voltage across the film from 0.226 to 0.220 V (by 2%)."}, "the_film's_bulk": {"lattice": "stress-free", "atoms_in_its_cell": 12, "that_cell's_r²SCAN+rVV10_edges_A": [5.245, 5.035, 5.057], "angles_deg": [90.0, 90.0, 90.0], "gaps_eV": {"r²SCAN+rVV10": 4.59, "PBEsol": 4.03, "LDA": 3.97, "RPBE": 4.14, "TASK": 5.33, "HSE06": 5.75}, "the_polar_phase's_r²SCAN+rVV10_polarisation_across_the_film_uC_per_cm2": 31.9, "its_PBEsol_optical_permittivity": 5.31}, "the_electrodes": {"crystal": "fcc Ir", "face": "Ir(111)", "r²SCAN+rVV10_bulk_a_b_c_A": [3.847, 3.847, 3.847], "principal_strains_to_fit_the_film_percent": [1.8, -0.8], "atomic_planes": 5, "atoms_in_its_first_plane": {"Ir": 7}}, "on_switching": {"about": "Each polarity has its own lowest interfaces, so these include any change in their bonding or registry, which a real electrode may not follow. The effective screening length is ε₀ times the barrier's change over the displacement field's, and is negative where that bonding outweighs the imperfect screening.", "the_bottom_electrode": {"electron_barrier_with_the_polarisation_pointing_away_less_towards_it_eV": {"r²SCAN+rVV10": -0.09, "PBEsol": -0.09, "LDA": -0.08, "RPBE": -0.09, "TASK": -0.08, "the_methods_agree_in_sign": "yes", "PBEsol_on_a_finer_k-mesh": -0.09}, "r²SCAN+rVV10_effective_screening_length_A": -0.012}, "the_top_electrode": {"electron_barrier_with_the_polarisation_pointing_away_less_towards_it_eV": {"r²SCAN+rVV10": -0.35, "PBEsol": -0.31, "LDA": -0.31, "RPBE": -0.31, "TASK": -0.36, "the_methods_agree_in_sign": "yes", "PBEsol_on_a_finer_k-mesh": -0.31}, "r²SCAN+rVV10_effective_screening_length_A": -0.043}, "built-in_voltage_as_the_top's_electron_barrier_less_the_bottom's_interpolated_to_no_displacement_field_V": {"r²SCAN+rVV10": 0.43, "PBEsol": 0.38, "LDA": 0.38, "RPBE": 0.38, "TASK": 0.5, "the_methods_agree_in_sign": "yes"}, "mean_of_the_two_electron_barriers_upwards_less_downwards_eV": {"r²SCAN+rVV10": 0.13, "PBEsol": 0.11, "LDA": 0.11, "RPBE": 0.11, "TASK": 0.14, "the_methods_agree_in_sign": "yes"}, "energy_polarised_upwards_less_downwards_J_per_m2": {"r²SCAN+rVV10": -0.35, "PBEsol": -0.28, "LDA": -0.31, "RPBE": -0.14, "the_methods_agree_in_sign": "yes", "PBEsol_on_a_finer_k-mesh": -0.29}, "r²SCAN+rVV10_voltage_on_the_top_electrode_that_would_make_both_equally_stable_to_first_order_V": 0.49}, "what_the_change_does": {"about": "These are against the same capacitor with no change. The changed face was searched afresh, so they include any change in its reconstruction or registry, which can outweigh a small change's own effect. The O comes from O₂ and the H comes from H₂ at 0 K, with no zero-point energy or correction of the molecule's binding.", "without_the_change": "It stays polar, with 106% of the bulk's polarisation across its middle.", "polarised_upwards": {"outcome": "It stays polar, with 129% of the bulk's polarisation across its middle.", "shift_of_the_top's_electron_barrier_eV": {"r²SCAN+rVV10": 0.65, "PBEsol": 0.58, "LDA": 0.58, "RPBE": 0.58, "TASK": 0.74, "the_methods_agree_in_sign": "yes"}, "energy_of_the_change_eV_for_each_OH_added": {"r²SCAN+rVV10": -2.82, "PBEsol": -2.67, "LDA": -3.2, "RPBE": -2.0, "the_methods_agree_in_sign": "yes", "PBEsol_on_a_finer_k-mesh": -2.65}}, "polarised_downwards": {"outcome": "It stays polar, with 90% of the bulk's polarisation across its middle.", "shift_of_the_top's_electron_barrier_eV": {"r²SCAN+rVV10": 0.45, "PBEsol": 0.4, "LDA": 0.39, "RPBE": 0.41, "TASK": 0.52, "the_methods_agree_in_sign": "yes"}, "energy_of_the_change_eV_for_each_OH_added": {"r²SCAN+rVV10": -2.32, "PBEsol": -2.28, "LDA": -2.76, "RPBE": -1.8, "the_methods_agree_in_sign": "yes", "PBEsol_on_a_finer_k-mesh": -2.25}}}, "polarised_upwards": {"outcome": "It stays polar, with 129% of the bulk's polarisation across its middle.", "between_the_outermost_cation_planes_A": 14.69, "barriers_at_the_bottom_and_top_eV": {"HSE06's edges on r²SCAN+rVV10's line-up": {"for_electrons": [2.66, 3.36], "for_holes": [3.09, 2.4]}, "r²SCAN+rVV10": {"for_electrons": [2.24, 2.93], "for_holes": [2.35, 1.66]}, "PBEsol": {"for_electrons": [1.93, 2.55], "for_holes": [2.1, 1.48]}, "LDA": {"for_electrons": [1.87, 2.48], "for_holes": [2.11, 1.49]}, "RPBE": {"for_electrons": [2.0, 2.62], "for_holes": [2.14, 1.52]}, "TASK": {"for_electrons": [2.69, 3.45], "for_holes": [2.64, 1.88]}, "PBEsol_on_a_finer_k-mesh": {"for_electrons": [1.93, 2.56], "for_holes": [2.09, 1.47]}}, "upward_field_in_the_film_MV_per_cm": {"r²SCAN+rVV10": 4.7, "PBEsol": 4.2, "LDA": 4.2, "RPBE": 4.2, "TASK": 5.2}, "r²SCAN+rVV10_in_the_middle": {"upward_polarisation_of_its_structure_at_no_field_uC_per_cm2": 41.2, "upward_displacement_field_uC_per_cm2": 43.4, "strain_across_the_film_percent": -0.3}, "r²SCAN+rVV10_cation_planes_from_the_bottom": {"height_A": [0.0, 2.95, 5.9, 8.84, 11.78, 14.69], "cations'_offset_above_their_layer's_anions_A": [0.17, 0.21, 0.21, 0.21, 0.21, 0.25], "that_offset_in_the_bulk_A": [0.17, 0.17, 0.17, 0.17, 0.17, 0.17], "states_at_the_Fermi_level_per_eV_and_cation": [0.044, 0.0025, 0.00013, 0.00011, 0.0018, 0.033], "nearest_phase_of_each_layer": ["polar upwards", "polar upwards", "polar upwards", "polar upwards", "polar upwards", "polar upwards, but distorted"], "cations'_mean_Bader_charge_e": [2.61, 2.67, 2.67, 2.67, 2.67, 2.63]}, "r²SCAN+rVV10_interfaces": {"bottom": {"outermost_cations_to_the_electrode's_first_plane_A": 2.96, "that_plane's_buckling_A": 0.13, "outermost_non-metals'_heights_beyond_those_cations_A": {"O": [0.53, 0.8, 0.88, 1.03]}, "contacts_from_the_film_to_the_electrode": [{"pair": "O–Ir", "per_nm2": 8.8, "shortest_and_mean_A": [1.98, 2.14]}, {"pair": "Hf–Ir", "per_nm2": 15.5, "shortest_and_mean_A": [3.02, 3.46]}, {"pair": "Zr–Ir", "per_nm2": 13.3, "shortest_and_mean_A": [3.06, 3.41]}], "Bader_charge_of_the_electrode's_nearer_half_e_per_nm2": 0.91, "outermost_non-metals'_mean_Bader_charges_e": {"O": -1.21}, "search": "PET-MAD relaxed 192 structures, and DFT tried 2. In J/m² over the chosen one they had 0.00, 0.03 in r²SCAN+rVV10, roughly, and 0.00, 0.07 on PET-MAD."}, "top": {"outermost_cations_to_the_electrode's_first_plane_A": 3.21, "that_plane's_buckling_A": 0.18, "outermost_non-metals'_heights_beyond_those_cations_A": {"H": [1.56, 1.7], "O": [-0.67, 0.58, 0.98, 1.01, 1.2, 1.28]}, "contacts_from_the_film_to_the_electrode": [{"pair": "H–Ir", "per_nm2": 2.2, "shortest_and_mean_A": [1.59, 1.59]}, {"pair": "O–Ir", "per_nm2": 8.8, "shortest_and_mean_A": [1.95, 2.06]}, {"pair": "Hf–Ir", "per_nm2": 13.3, "shortest_and_mean_A": [3.23, 3.57]}, {"pair": "Zr–Ir", "per_nm2": 11.0, "shortest_and_mean_A": [3.45, 3.59]}], "bonds_between_non-metals": [{"pair": "O–H", "per_nm2": 2.2, "shortest_and_mean_A": [1.0, 1.0]}], "the_film_is_reconstructed_here": "Its atoms under the outermost cations lie up to 0.5 Å from the bulk's sites.", "Bader_charge_of_the_electrode's_nearer_half_e_per_nm2": 1.7, "outermost_non-metals'_mean_Bader_charges_e": {"H": 0.2, "O": -1.22}, "search": "PET-MAD relaxed 192 structures, and DFT tried 4. In J/m² over the chosen one they had 0.00, 0.06, 0.17, 0.14 in r²SCAN+rVV10, roughly, and 0.00, 0.02, 0.05, 0.07 on PET-MAD."}}, "r²SCAN+rVV10_structure": {"formula": "O50Hf12Zr12H2Ir35", "cell_A": [[-3.486, 6.227, 0.0], [-7.27, 0.0, 0.0], [1.861, -2.068, 29.669]], "only_these_atoms_are_printed": "those from 0.7 Å inside the outermost cations' planes to 3.7 Å outside", "atoms_x_y_z_A": "Ir -6.44 0.17 -3.03; Ir -5.85 2.80 -3.01; Ir -7.92 4.58 -3.00; Ir -3.86 1.03 -2.99; Ir -1.21 1.88 -2.92; Ir -5.33 5.46 -2.90; Ir -3.28 3.70 -2.90; O -7.92 4.48 -1.03; O -1.09 1.63 -0.88; O -3.34 4.13 -0.80; O -5.67 1.12 -0.53; O -5.52 5.32 -0.53; Hf -3.57 6.16 -0.16; Zr -5.23 3.14 -0.04; Zr -7.41 6.20 -0.01; Hf -8.99 3.21 0.21; O -3.48 1.98 0.52; O -8.65 3.71 14.02; O -5.02 5.48 14.14; Hf -6.72 4.27 14.58; Zr -3.24 4.25 14.60; Zr -1.05 1.41 14.70; Hf -4.72 1.34 14.90; O -6.55 0.14 15.27; O -2.84 1.97 15.67; O -4.99 3.46 15.70; O -7.33 5.71 15.89; O -7.47 2.77 15.98; H -10.03 6.19 16.25; H -9.31 4.29 16.40; Ir -4.99 3.66 17.82; Ir -2.95 1.87 17.83; Ir -7.05 5.47 17.87; Ir -9.67 4.55 17.93; Ir -7.57 2.76 17.93; Ir -0.92 0.10 17.96; Ir -5.56 1.00 17.99"}}, "polarised_downwards": {"outcome": "It stays polar, with 90% of the bulk's polarisation across its middle.", "between_the_outermost_cation_planes_A": 14.73, "barriers_at_the_bottom_and_top_eV": {"HSE06's edges on r²SCAN+rVV10's line-up": {"for_electrons": [2.76, 3.01], "for_holes": [3.0, 2.74]}, "r²SCAN+rVV10": {"for_electrons": [2.33, 2.59], "for_holes": [2.26, 2.01]}, "PBEsol": {"for_electrons": [2.02, 2.24], "for_holes": [2.01, 1.78]}, "LDA": {"for_electrons": [1.95, 2.18], "for_holes": [2.02, 1.8]}, "RPBE": {"for_electrons": [2.09, 2.32], "for_holes": [2.05, 1.82]}, "TASK": {"for_electrons": [2.76, 3.09], "for_holes": [2.56, 2.24]}, "PBEsol_on_a_finer_k-mesh": {"for_electrons": [2.02, 2.24], "for_holes": [2.0, 1.78]}}, "upward_field_in_the_film_MV_per_cm": {"r²SCAN+rVV10": 1.7, "PBEsol": 1.5, "LDA": 1.5, "RPBE": 1.5, "TASK": 2.2}, "r²SCAN+rVV10_in_the_middle": {"upward_polarisation_of_its_structure_at_no_field_uC_per_cm2": -28.7, "upward_displacement_field_uC_per_cm2": -27.8, "strain_across_the_film_percent": 0.1}, "r²SCAN+rVV10_cation_planes_from_the_bottom": {"height_A": [0.0, 2.93, 5.88, 8.83, 11.79, 14.73], "cations'_offset_above_their_layer's_anions_A": [-0.22, -0.15, -0.16, -0.16, -0.15, -0.17], "that_offset_in_the_bulk_A": [-0.17, -0.17, -0.17, -0.17, -0.17, -0.17], "states_at_the_Fermi_level_per_eV_and_cation": [0.059, 0.0033, 0.00015, 5.1e-05, 0.00072, 0.015], "nearest_phase_of_each_layer": ["polar downwards, but distorted", "polar downwards", "polar downwards", "polar downwards", "polar downwards", null], "cations'_mean_Bader_charge_e": [2.56, 2.67, 2.67, 2.67, 2.67, 2.65]}, "r²SCAN+rVV10_interfaces": {"bottom": {"outermost_cations_to_the_electrode's_first_plane_A": 2.79, "that_plane's_buckling_A": 0.17, "outermost_non-metals'_heights_beyond_those_cations_A": {"O": [-0.28, 0.64, 0.75, 0.8]}, "contacts_from_the_film_to_the_electrode": [{"pair": "O–Ir", "per_nm2": 6.6, "shortest_and_mean_A": [2.03, 2.09]}, {"pair": "Zr–Ir", "per_nm2": 15.5, "shortest_and_mean_A": [2.9, 3.33]}, {"pair": "Hf–Ir", "per_nm2": 13.3, "shortest_and_mean_A": [2.96, 3.29]}], "Bader_charge_of_the_electrode's_nearer_half_e_per_nm2": -1.27, "outermost_non-metals'_mean_Bader_charges_e": {"O": -1.24}, "search": "PET-MAD relaxed 192 structures, and DFT tried 3. In J/m² over the chosen one they had 0.00, 0.08, 0.00 in r²SCAN+rVV10, roughly, and 0.00, 0.04, 0.06 on PET-MAD."}, "top": {"outermost_cations_to_the_electrode's_first_plane_A": 3.6, "that_plane's_buckling_A": 0.16, "outermost_non-metals'_heights_beyond_those_cations_A": {"H": [1.49, 1.55], "O": [0.42, 0.73, 1.19, 1.37, 1.7, 1.99]}, "contacts_from_the_film_to_the_electrode": [{"pair": "O–Ir", "per_nm2": 11.0, "shortest_and_mean_A": [1.98, 2.14]}, {"pair": "Hf–Ir", "per_nm2": 2.2, "shortest_and_mean_A": [3.55, 3.55]}, {"pair": "Zr–Ir", "per_nm2": 4.4, "shortest_and_mean_A": [3.77, 3.78]}], "bonds_between_non-metals": [{"pair": "O–H", "per_nm2": 4.4, "shortest_and_mean_A": [1.01, 1.02]}], "Bader_charge_of_the_electrode's_nearer_half_e_per_nm2": 2.8, "outermost_non-metals'_mean_Bader_charges_e": {"H": 0.64, "O": -1.22}, "search": "PET-MAD relaxed 192 structures, and DFT tried 4. In J/m² over the chosen one they had 0.00, 0.01, 0.14, 0.14 in r²SCAN+rVV10, roughly, and 0.00, 0.01, 0.08, 0.08 on PET-MAD."}}, "r²SCAN+rVV10_structure": {"formula": "O50Hf12Zr12H2Ir35", "cell_A": [[-3.486, 6.227, 0.0], [-7.27, 0.0, 0.0], [1.556, -2.18, 29.919]], "only_these_atoms_are_printed": "those from 0.7 Å inside the outermost cations' planes to 3.7 Å outside", "atoms_x_y_z_A": "Ir -8.14 2.11 -2.86; Ir -6.09 0.34 -2.85; Ir -5.51 2.98 -2.82; Ir -7.59 4.78 -2.79; Ir -2.89 3.88 -2.78; Ir -3.45 1.27 -2.75; Ir -4.89 5.72 -2.69; O -5.70 2.87 -0.80; O -7.78 4.57 -0.75; O -4.28 6.10 -0.64; Zr -9.70 4.96 -0.09; Hf -5.88 4.87 -0.03; Zr -7.53 1.97 -0.02; Hf -4.02 1.97 0.14; O -2.13 2.72 0.28; O -5.74 0.75 0.55; O -7.38 4.26 14.11; Hf -1.78 3.02 14.60; Zr -3.36 0.03 14.66; Zr -5.64 3.09 14.72; O -5.20 0.92 14.79; Hf -7.16 0.04 14.93; O -5.05 5.08 15.15; O -7.44 2.04 15.46; O -9.62 4.65 15.92; O -2.86 1.79 16.10; H -3.80 2.15 16.22; H -8.24 5.03 16.28; O -7.26 5.26 16.43; O -5.14 2.62 16.71; Ir -9.62 4.65 18.22; Ir -5.54 1.14 18.30; Ir -2.80 1.94 18.31; Ir -0.85 0.18 18.35; Ir -4.92 3.75 18.36; Ir -6.97 5.53 18.37; Ir -7.57 2.83 18.37"}}, "run_times": ["r²SCAN+rVV10 relaxation of the film's bulk crystal in VASP (12 atoms): 830 s on 32 vCPUs (AMD EPYC).", "r²SCAN+rVV10, PBEsol, LDA, RPBE, TASK band edges of the film's bulk crystal in VASP (12 atoms): 117 s on 32 vCPUs (AMD EPYC).", "HSE06 band edges of the film's bulk crystal in VASP (12 atoms): 3,415 s on 32 vCPUs (AMD EPYC).", "r²SCAN+rVV10 Berry phases and PBEsol optical permittivity of the film's bulk crystal in VASP (12 atoms): 938 s on 32 vCPUs (AMD EPYC).", "r²SCAN+rVV10 relaxation of an electrode's bulk crystal in VASP (4 atoms): 359 s on 16 vCPUs (AMD EPYC).", "r²SCAN+rVV10 relaxation and single points of a molecule in VASP, 2 runs (2 atoms): 117 to 313 s each on 16 vCPUs (AMD EPYC).", "search for an interface's structure with the learned potential PET-MAD, 4 runs (71 to 75 atoms): 267 to 488 s each on 32 vCPUs (AMD EPYC, Intel Xeon).", "first relaxation of a capacitor with the learned potential PET-MAD, 15 runs (83 to 111 atoms): 11 to 20 s each on 8 vCPUs (AMD EPYC, Intel Xeon).", "r²SCAN+rVV10 relaxation of a capacitor in VASP, with steps from PET-MAD, 15 runs (83 to 111 atoms): 1,063 to 3,010 s each on 32 vCPUs (AMD EPYC, Intel Xeon).", "r²SCAN+rVV10 single point of a capacitor in VASP, with Bader charges by critic2, 3 runs (107 to 111 atoms): 860 to 960 s each on 32 vCPUs (AMD EPYC, Intel Xeon).", "PBEsol, LDA, RPBE single points of a capacitor in VASP, 3 runs (107 to 111 atoms): 667 to 1,018 s each on 32 vCPUs (AMD EPYC, Intel Xeon).", "PBEsol single point of a capacitor in VASP, 3 runs (107 to 111 atoms): 824 to 1,178 s each on 32 vCPUs (AMD EPYC, Intel Xeon).", "r²SCAN+rVV10 single point of a capacitor with spin in VASP, 3 runs (107 to 111 atoms): 1,402 to 2,385 s each on 32 vCPUs (AMD EPYC, Intel Xeon).", "TASK single point of a capacitor in VASP, 3 runs (107 to 111 atoms): 869 to 979 s each on 32 vCPUs (AMD EPYC, Intel Xeon).", "r²SCAN+rVV10 band edges and Berry phase of a crystal that repeats the film's middle in VASP, 3 runs (12 atoms): 64 to 109 s each on 32 vCPUs (AMD EPYC, Intel Xeon)."]}